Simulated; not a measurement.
{"formula": "Li5NBr2", "space_group": "Immm", "property": "electric field gradients and quadrupole couplings", "method": {"name": "r²SCAN", "program": "dft", "known_error": "In our tests on 74 crystals, 83 quadrupole couplings of various elements lay typically 10% from the measured ones, and within 25% four times in five, though small ones can be far off."}, "notes": ["The gradients are for atoms at rest. Vzz is the tensor's principal value of largest size. A coupling is the size of eQVzz/h, for the isotope's tabulated quadrupole moment Q (Stone, IAEA, INDC(NDS)-0833, 2021). A site's number counts its element's sites in the structure's order.", "The remaining notes are on the crystal's structure and ground state.", "The gap in r²SCAN is typically 20 to 30% too narrow, by our tests."], "values": {"sites": {"Li1": {"Vzz_1e21_V_per_m2": -0.76, "asymmetry": 0.04, "isotope": "7Li", "quadrupole_coupling_size_MHz": 0.739, "highest_NQR_line_MHz": 0.369}, "Li2": {"Vzz_1e21_V_per_m2": -0.42, "asymmetry": 0.05, "isotope": "7Li", "quadrupole_coupling_size_MHz": 0.41, "highest_NQR_line_MHz": 0.205}, "N": {"Vzz_1e21_V_per_m2": -0.74, "asymmetry": 0.28, "isotope": "14N", "quadrupole_coupling_size_MHz": 0.365, "highest_NQR_line_MHz": 0.299}, "Br": {"Vzz_1e21_V_per_m2": -2.59, "asymmetry": 0.31, "Vzz_axis": "along c", "isotope": "79Br", "quadrupole_coupling_size_MHz": 19.3, "highest_NQR_line_MHz": 9.81}}}, "structure": {"cell": {"a": 3.891, "b": 6.02, "c": 11.733}, "sites": [["Li", "2a", 0, 0, 0], ["Li", "8l", 0, 0.2836, 0.3807], ["N", "2b", 0, 0.5, 0.5], ["Br", "4j", 0.5, 0, 0.3259]], "relaxed_in": "r²SCAN", "starting_structure": "a calculated one from the Materials Project"}, "ground_state": {"method": "r²SCAN", "program": "dft", "energy_above_hull_meV_per_atom": 0, "magnetic_order": "none"}, "notes_on_the_results": {"notes": ["By Löwdin's projections, Br's p orbital along the axis of Vzz holds 1.91 electrons, and the two across it 1.90 each on average. These counts move charge from anions to cations, so they compare only between sites with like neighbours, and to about 0.03 electron. In our tests an imbalance of under 0.2 electron followed the gradient poorly.", "The remaining notes are on the crystal's structure and ground state.", "An estimate puts this formula's other structure higher. It rests on a stored DFT result in the DFT code's r²SCAN+rVV10, shifted by a fit to the scale of the DFT code's r²SCAN. Only the shift depends on a structure that a learned potential relaxed."]}, "run_times": {"this_property": ["r²SCAN single point with electric field gradients (8 atoms, 288 k-points): 3 s on 4 vCPUs (AMD EPYC).", "r²SCAN single point (8 atoms, 288 k-points): 6 s on 4 vCPUs (AMD EPYC).", "Together these used 36 vCPU-seconds."]}}